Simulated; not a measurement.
{"formula": "Ba3Sn2", "space_group": "P4_32_12", "property": "point defect", "of": {"defect": "As on Sn's site"}, "method": {"name": "r²SCAN supercell at one k-point, searched from several starting structures in PBEsol, corrected for its size, and set against HSE06's band edges", "program": "VASP 6.6.1, with our DFT code for the band edges and the permittivity, and pydefect 0.10.1 for the correction"}, "notes": ["Charges from +1 to −1 were calculated, in a supercell of 80 atoms whose images lie 13.4 Å apart. There, at one mean-value k-point, away from Γ, VASP relaxed eleven defect structures with PBEsol, and then, with r²SCAN, the best at each charge that the defect held. A relaxation stops, often at its first step in the second functional, once it is predicted to gain under 4 meV more in the first or 8 meV in the second, and that gain is counted. One that runs out of steps may have up to 50 meV left. The size correction (after Kumagai and Oba) uses a static permittivity of 27 to 28 by axis."], "caution": "Some of these results are doubtful; see the notes after them.", "structure": {"cell": {"a": 6.68, "c": 18.021}, "sites": [["Ba", "4a", 0.1765, 0.1765, 0], ["Ba", "8b", 0.0834, 0.3411, 0.386], ["Sn", "8b", 0.0851, 0.1723, 0.7974]], "relaxed_in": "r²SCAN", "starting_structure": "a calculated one from the Materials Project"}, "values": {"host_band_gap_eV": 0.75, "stable_charges": [1, -1], "further_charges_may_be_stable": true, "transition_levels": [{"charges": "+1/-1", "above_valence_band_eV": 0.71, "below_conduction_band_eV": 0.04}], "formation_energy_with_fermi_level_at_valence_band_top_eV": {"+1": 0.44, "-1": 1.87}, "formation_energy_with_fermi_level_in_mid_gap_eV": 0.82, "growth_for_these_energies": {"favours_the_defect": "most", "chemical_potentials_from_elements_at_0_K_eV": {"As": -2.41, "Sn": -1.06}, "in_equilibrium_with": ["solid BaSn from the Materials Project", "solid Ba₂₀As₁₃ from the Materials Project"]}}, "ground_state": {"method": "r²SCAN", "program": "our DFT code", "energy_above_hull_meV_per_atom": 0, "magnetic_order": "none"}, "notes_on_the_results": {"notes": ["Aligned by the mean electrostatic potential, HSE06's valence-band top lies 0.14 eV below r²SCAN's, and its conduction-band bottom 0.01 eV below r²SCAN's, whose gap is 0.62 eV with the supercell's settings. These values leave out spin–orbit coupling, which narrows the ground state's gap by 0.03 eV. Unless it is said below, a deep level stays put while those edges move, so its depth changes by that edge's shift.", "The level (+1/−1) takes more than one electron at once, but there the charge 0 lies 0.02 eV higher by a hydrogen-like estimate, so near that a negative U isn't shown.", "At a charge of +1, it has 1 Sn at 2.82 Å and 2 Ba at 3.46 Å, where Sn had 1 Sn at 2.97 Å and 2 Ba at 3.55 Å. At a charge of −1, it has 8 Ba at 3.37 to 3.98 Å and 1 Sn at 3.50 Å, where Sn had 1 Sn at 2.97 Å and 6 Ba at 3.54 to 3.77 Å, and lies 0.4 Å off the site.", "The level (+1/−1) lies so near the conduction-band bottom that the charge −1 may not be stable. Only the nearest neighbours are listed, so longer bonds may be left out.", "The remaining notes are on the crystal's structure and ground state.", "At its size, the gap in r²SCAN is typically 20 to 40% too narrow, by our tests, and can be under half the real one."], "on_the_method": {"known_error": "Twenty donors' levels were 0.15 eV from measured ones on average, but the seven deeper than 0.1 eV were 0.4 off and the worst 1.4; formation energies were 0.5 eV off for Schottky and Frenkel pairs, nearly all in halides, and a like calculation of neutral oxygen vacancies was 0.8 eV off."}}, "run_times": {"this_property": ["Our DFT code, r²SCAN single point (20 atoms, 16 k-points): 16 s on 4 vCPUs (Intel Xeon 6975P-C).", "Our DFT code, r²SCAN single point (20 atoms, 50 k-points): 36 s on 4 vCPUs (Intel Xeon 6975P-C).", "Our DFT code, HSE06 single point with band energies (20 atoms, 16 k-points, bands at 4 k-points): 4.9 min on 32 vCPUs (AMD EPYC).", "Our DFT code, r²SCAN single point with band energies (20 atoms, 36 k-points, bands at 4 k-points): 48 s on 4 vCPUs (Intel Xeon 6975P-C).", "Our DFT code, r²SCAN DFPT Γ-point phonons, permittivity and Born charges with their ground state (20 atoms, 50 k-points, further k-points of its own for the field's response): 5.9 min on 16 vCPUs (AMD EPYC).", "pydefect, finite-size charge corrections, 10 runs: 2 to 3 s each on 4 vCPUs (Intel Xeon), summing to 22 s.", "Its runs, timed or not, include those on the perfect crystal, and any on an element, but not those behind its hull of competing phases."]}}